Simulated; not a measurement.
{"formula": "Fe15Ni", "space_group": "Pm-3m", "property": "magnetic moments under pressure", "method": {"name": "r²SCAN, from cells of slightly less and more volume with the shape and atoms relaxed, at 0 K", "program": "dft", "known_error": "In our tests of r²SCAN on three strongly magnetic metals, the net moment's fall with pressure was within 12% of the measured one in two of them, but three times too small in YFe₂, and in 29 crystals whose d ln m/d ln V was 1 or more, another meta-GGA found no magnetic order in half, and typically differed by a factor of two in the rest."}, "notes": ["The remaining notes are on the crystal's structure and ground state.", "r²SCAN can give a metal moments that are too large, or that the real one lacks, and can choose the wrong order."], "caution": "Some of these results are doubtful; see the notes after them.", "values": {"log_moment_slope_with_log_volume": 0.37, "hydrostatic_bulk_modulus_GPa": 199}, "structure": {"cell": {"a": 5.709}, "sites": [["Fe", "1a", 0, 0, 0], ["Fe", "3c", 0, 0.5, 0.5], ["Fe", "3d", 0.5, 0, 0], ["Fe", "8g", 0.2505, 0.2505, 0.2505], ["Ni", "1b", 0.5, 0.5, 0.5]], "relaxed_in": "r²SCAN", "starting_structure": "a guess, made by putting other elements into another crystal's structure, and relaxing or resizing it with learned potentials"}, "ground_state": {"method": "r²SCAN", "program": "dft", "energy_above_hull_meV_per_atom": 0, "magnetic_order": "ferromagnetic"}, "notes_on_the_results": {"notes": ["With 2% less and more volume (steps of 0.02 in ln V), and the shape and atoms relaxed, in the same magnetic order, the pressure changes by +4.22 and −3.73 GPa, which is a bulk modulus of 199 GPa.", "The integral of the spin density's size, which is 2.84 μB per atom, changes by −0.69% when squeezed and by +0.79% when stretched, so d ln m/d ln V is 0.37. The net moment changes by −0.132 and +0.204 μB per formula unit.", "Its elastic constants give a hydrostatic bulk modulus of 184 GPa instead, so the modulus and any slopes are rough."]}, "run_times": {"this_property": ["r²SCAN relaxation in a fixed cell, 3 runs (16 atoms, 500 k-points, spin-polarised, 3 steps): 22 to 33 s each on 16 vCPUs (AMD EPYC), summing to 86 s."]}}